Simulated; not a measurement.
{"about": "The threshold displacement energy is the least kinetic energy that one atom of a crystal has to be given for a defect to be left behind. It decides which ions and electrons damage the crystal in plasma etching, ion implantation and electron microscopy, and it depends strongly on the direction of the kick.", "case": "N on a threefold axis, bonded to 3 Si, in Si3N4 (β-Si₃N₄ structure), kicked in one direction (random direction 5, along [−0.96 1 −0.04 0.97], 15° from pointing at a bonded neighbour)", "series": ["Displacing N on a threefold axis, bonded to 3 Si, in Si3N4 (β-Si₃N₄ structure), as the kick's direction (indexed in hexagonal axes) changes", "Displacing an atom X on a threefold axis, bonded to 3 A, in crystals A3X4 of the β-Si₃N₄ structure, with the kick's direction fixed (random direction 5, along [−0.96 1 −0.04 0.97], 15° from pointing at a bonded neighbour), as the crystal changes"], "method": "Born–Oppenheimer molecular dynamics in r²SCAN, in VASP (plane waves to 400 eV, the PAW files Si_GW, N_GW_new, the Γ point alone, no spin, and Gaussian smearing of 0.1 eV), in a cell of 182 atoms at the lattice constants of r²SCAN. One atom of the relaxed crystal is given the kick, and our own velocity Verlet integrator moves the atoms on VASP's forces. Friction on the half of the atoms that lie farthest from the kick stands in for the rest of the crystal. A trajectory ends once every atom is back on a site of its own element, though not necessarily its first one, or once the damage has stopped changing. What is left is then relaxed, and counts as damage if an atom is still out of place and the cell lies over 0.5 eV above the perfect one. The kick is raised in strides of 20%, or more while no atom gets far, and the first stride that leaves damage is halved. Where an atom first went over 1.8 bonds and came back, at under two thirds of the threshold, the kicks 9.5% on either side are tried too. In this direction the damage was watched three times as long as in others, since that of one kick had healed, or seemed to change, after the usual time.", "limits": "The nuclei are classical and start at rest, with no thermal or zero-point motion, which would blur the threshold. The electrons stay in their lowest state without spin, so excited states and doping play no part. The cell as a whole is neutral, though a vacancy and an interstitial in it can take opposite charges. Damage counts as lasting if it's still there at the end, however small the barrier to its healing, so much of it may not survive at room temperature. A stronger kick doesn't always leave more damage, and a narrow window of damage can be missed between the kicks that were tried, or below them.", "tests_of_the_method": "The cell's size, the friction and the rules for ending a trajectory were tested without DFT, on 180 thresholds in eight classical models of Si, diamond, SiC, GaN, CdTe, quartz and MgO, against longer runs in cells of about 4,000 atoms with no friction, and with the damage relaxed in both. Of the thresholds for any damage, 60% were the same and 86% within 20%, but 8% differed by over a factor of 1.5, and those for a vacancy and an interstitial did about as well. In the same models a search in steps of 9.5% found a lower window of damage in a tenth of the cases, a median 30% lower. The PAW files' errors at short range are from two free atoms' energy in r²SCAN, in VASP at 400 eV, less that with all electrons, in PySCF. Of 24 relaxed vacancy–interstitial pairs that were drawn at random (in Al2O3, AlN, GaAs, Ge, MgO, Si3N4, SiC, SiGe, SiO2), and run for 0.5 ps at about 250 K, 24 lasted. ", "lab_check": "In crystals of this sort these thresholds haven't been checked against measurements. In oxides, the same method's least thresholds for O came out 60% and 72% under two measured ones.", "crystal_in_r²SCAN": {"name": "Si3N4 (β-Si₃N₄ structure)", "axes_in_which_directions_are_indexed_Å": {"a": [7.602, 0.0, 0.0], "b": [-3.801, 6.584, 0.0], "c": [0.0, 0.0, 2.905]}, "volume_per_atom_Å³": 10.39, "masses_Da": {"Si": 28.08, "N": 14.01}, "shortest_distance_between_the_supercell's_images_Å": 13.2, "the_struck_atom's_bonds_Å": {"Si": [1.73, 1.73, 1.73]}, "the_struck_atom's_Bader_charge": -2.31, "mean_Bader_charges": {"Si": 3.08, "N": -2.31}}, "direction": {"name": "random direction 5, along [−0.96 1 −0.04 0.97], 15° from pointing at a bonded neighbour", "unit_vector": [-0.83, 0.515, 0.214], "atoms_near_its_line": [{"element": "Si", "ahead_Å": 1.67, "aside_Å": 0.45}, {"element": "N", "ahead_Å": 2.4, "aside_Å": 1.4}, {"element": "N", "ahead_Å": 2.44, "aside_Å": 1.45}]}, "threshold_displacement_energy_in_r²SCAN": {"for_any_lasting_damage": {"eV": 44.8, "between_eV": [42.8, 46.9]}, "for_a_vacancy_and_an_interstitial": {"eV": 49.1, "between_eV": [46.9, 51.4]}, "about": "Each is the middle of the two kicks that it lies between. The second needs an empty site: one that is left over when as many sites as possible are each given an atom of their own, within 0.8 of their shortest bond, or 0.65 for an atom of another element that has a nearer site. The second is usually sought up to three times the first, or 153 eV. The first also counts switched bonds and swapped atoms, if they cost over 0.5 eV. Either counts damage among any of the crystal's elements, and not only the struck one."}, "kicks_tried_in_r²SCAN": [{"kick_eV": 11.9, "outcome": "no damage: the crystal healed", "farthest_move_of_the_struck_atom_Å": 0.73, "most_kinetic_energy_of_another_atom_eV": 5.2, "fs": 144, "steps": 63, "drift_in_energy_as_percent_of_the_kick": 4.1}, {"kick_eV": 14.3, "outcome": "no damage: the crystal healed", "farthest_move_of_the_struck_atom_Å": 0.86, "most_kinetic_energy_of_another_atom_eV": 6.5, "fs": 139, "steps": 64, "drift_in_energy_as_percent_of_the_kick": 3.8}, {"kick_eV": 17.2, "outcome": "no damage: the crystal healed", "farthest_move_of_the_struck_atom_Å": 1.0, "most_kinetic_energy_of_another_atom_eV": 8.1, "fs": 136, "steps": 66, "drift_in_energy_as_percent_of_the_kick": 3.3}, {"kick_eV": 20.6, "outcome": "no damage: the crystal healed", "farthest_move_of_the_struck_atom_Å": 1.09, "most_kinetic_energy_of_another_atom_eV": 9.8, "fs": 133, "steps": 74, "drift_in_energy_as_percent_of_the_kick": 0.9}, {"kick_eV": 24.8, "outcome": "no damage: the crystal healed", "farthest_move_of_the_struck_atom_Å": 1.2, "most_kinetic_energy_of_another_atom_eV": 12.2, "fs": 149, "steps": 86, "drift_in_energy_as_percent_of_the_kick": 0.5}, {"kick_eV": 29.7, "outcome": "no damage: the crystal healed", "farthest_move_of_the_struck_atom_Å": 1.44, "most_kinetic_energy_of_another_atom_eV": 14.8, "fs": 163, "steps": 100, "drift_in_energy_as_percent_of_the_kick": 0.7}, {"kick_eV": 35.7, "outcome": "no damage: the crystal healed", "farthest_move_of_the_struck_atom_Å": 1.9, "most_kinetic_energy_of_another_atom_eV": 18.0, "fs": 152, "steps": 100, "drift_in_energy_as_percent_of_the_kick": 0.4}, {"kick_eV": 42.8, "outcome": "no damage: the crystal healed", "farthest_move_of_the_struck_atom_Å": 3.01, "most_kinetic_energy_of_another_atom_eV": 21.7, "fs": 598, "steps": 224, "drift_in_energy_as_percent_of_the_kick": 0.3}, {"kick_eV": 46.9, "outcome": "damage with no empty site (atoms between sites or sharing one: 1 N and 1 Si)", "farthest_move_of_the_struck_atom_Å": 3.41, "most_kinetic_energy_of_another_atom_eV": 23.9, "stored_energy_eV": 6.24, "fs": 764, "steps": 286, "drift_in_energy_as_percent_of_the_kick": -1.0}, {"kick_eV": 51.4, "outcome": "damage (empty sites: 1 N; atoms between sites or sharing one: 1 N; atoms that are shifted, but keep their neighbours: 1 Si)", "farthest_move_of_the_struck_atom_Å": 4.14, "most_kinetic_energy_of_another_atom_eV": 26.2, "stored_energy_eV": 8.38, "fs": 1141, "steps": 422, "drift_in_energy_as_percent_of_the_kick": 0.2}], "course_of_the_weakest_damaging_kick_in_r²SCAN": {"kick_eV": 46.9, "columns": ["fs", "the struck atom's distance from its site, Å", "its kinetic energy, eV", "the cell's potential energy, eV"], "rows": [[2.66, 0.64, 30.08, 16.07], [3.6, 0.8, 15.68, 27.38], [5.29, 0.95, 9.36, 18.97], [8.3, 1.05, 14.0, 8.79], [11.54, 1.23, 11.92, 13.14], [17.68, 1.71, 9.01, 17.24], [25.85, 2.3, 1.45, 25.42], [38.64, 2.37, 1.04, 30.88], [58.58, 3.15, 1.31, 35.34], [87.63, 3.28, 0.27, 31.37], [131.27, 2.54, 0.46, 23.91], [195.55, 2.05, 0.27, 23.52], [292.15, 2.16, 0.17, 19.53], [439.98, 1.27, 0.3, 13.71], [658.9, 1.26, 0.02, 10.21]], "highest_potential_energy": {"eV": 36.86, "as_percent_of_the_kick": 79, "fs": 52.1, "the_struck_atom's_distance_from_its_site_Å": 2.86}, "most_kinetic_energy_of_another_atom": {"element": "Si", "eV": 23.86, "fs": 7.5}, "closest_approaches_Å": {"N–N": 1.07, "N–Si": 1.03, "Si–Si": 2.08}, "error_of_the_PAW_files_for_two_free_atoms_that_close_as_percent_of_the_kick": {"N–N": 0.5, "N–Si": -0.7}}, "what_it_leaves_in_r²SCAN": {"kick_eV": 46.9, "the_struck_atom_ends": "sharing a site of Si with an atom of Si, 1.4 Å from its start", "empty_sites": [], "atoms_out_of_place": 2, "those_atoms": [{"atom": "the struck N (number 6)", "moved_Å": 1.36, "nearest_site": "Si", "from_that_site_Å": 1.35, "shares_that_site_with_number": 0, "neighbours_Å": [["N", 1.46], ["Si", 1.65], ["Si", 1.77]]}, {"atom": "another Si (number 0)", "moved_Å": 0.74, "nearest_site": "Si", "from_that_site_Å": 0.74, "shares_that_site_with_number": 6, "neighbours_Å": [["N", 1.65], ["N", 1.76], ["N", 1.76], ["Si", 2.33]]}], "atoms_that_took_a_like_atom's_site": 0, "stored_energy_eV": 6.24, "stored_as_percent_of_the_kick": 13}, "what_the_weakest_kick_that_empties_a_site_leaves_in_r²SCAN": {"kick_eV": 51.4, "the_struck_atom_ends": "on another site of its own element, 2.8 Å from its start", "empty_sites": [{"element": "N", "from_the_struck_atom's_site_Å": 0.0}], "atoms_out_of_place": 2, "those_atoms": [{"atom": "another N (number 23)", "moved_Å": 1.57, "nearest_site": "N", "from_that_site_Å": 1.57, "from_the_nearest_empty_site_or_its_periodic_image_Å": 3.95, "neighbours_Å": [["Si", 1.7], ["N", 1.7], ["Si", 1.83]]}, {"atom": "another Si (number 4)", "moved_Å": 0.88, "nearest_site": "Si", "from_that_site_Å": 0.88, "from_the_nearest_empty_site_or_its_periodic_image_Å": 2.6, "neighbours_Å": [["N", 1.68], ["N", 1.69], ["N", 1.7], ["N", 1.77], ["Si", 2.72]], "note": "It keeps the neighbours that it started with."}], "atoms_that_took_a_like_atom's_site": 1, "stored_energy_eV": 8.38, "stored_as_percent_of_the_kick": 16}, "energies_by_method": {"about": "Single points in VASP, without spin, on the r²SCAN structures from the kick of 46.9 eV, each less the perfect cell's energy in the same method. They show how far the methods agree on the energies behind the threshold, and aren't thresholds themselves.", "potential_energy_of_its_highest_frame": {"r²SCAN": {"eV": 36.86}, "PBEsol": {"eV": 34.57, "percent_over_r²SCAN": -6.2}, "RPBE": {"eV": 35.02, "percent_over_r²SCAN": -5.0}, "HSE06": {"eV": 37.08, "percent_over_r²SCAN": 0.6}, "with_other_settings": {"r²SCAN on four k-points": {"eV": 36.87, "percent_over_r²SCAN": 0.0}, "r²SCAN at 900 eV, with the PAW files Si_GW, N_h_GW": {"eV": 36.88, "percent_over_r²SCAN": 0.1}}, "the_methods_agree_on_its_sign": true}, "energy_stored_in_the_relaxed_damage": {"r²SCAN": {"eV": 6.24}, "PBEsol": {"eV": 5.68, "percent_over_r²SCAN": -9.0}, "RPBE": {"eV": 5.83, "percent_over_r²SCAN": -6.5}, "HSE06": {"eV": 6.08, "percent_over_r²SCAN": -2.5}, "with_other_settings": {"r²SCAN on four k-points": {"eV": 6.24, "percent_over_r²SCAN": 0.1}, "r²SCAN at 900 eV, with the PAW files Si_GW, N_h_GW": {"eV": 6.25, "percent_over_r²SCAN": 0.2}}, "the_methods_agree_on_its_sign": true}, "spin": "In r²SCAN, a start from parallel moments on the atoms around the damage finds no lower state with spin."}, "projectiles_from_r²SCAN's_threshold_for_any_damage": {"about": "The least energy with which each could hand a free atom of this element 44.8 eV, in one head-on collision. These aren't a real ion's thresholds: it loses energy on its way in and pushes on several atoms at once, but in a compound can hand on more by way of another element's atom.", "ions_eV": {"H": 179.0, "He": 64.8, "B": 45.6, "F": 45.8, "Ar": 58.3, "As": 84.4, "Xe": 129.0}, "electron_keV": 233.0}, "doubts": ["Some of these results are doubtful; see the notes after them."], "structures": {"about": "Lengths are in Å, positions are Cartesian, and atoms are counted from 0.", "primitive_cell": {"symbols": ["Si", "Si", "Si", "Si", "Si", "Si", "N", "N", "N", "N", "N", "N", "N", "N"], "cell": [[7.6021, 0.0, 0.0], [-3.8011, 6.5836, 0.0], [0.0, 0.0, 2.9051]], "positions": [[-1.592, 5.0628, 2.1788], [5.3931, 1.5208, 0.7263], [3.5885, 3.9102, 0.7263], [0.2125, 2.6735, 2.1788], [1.3795, 5.431, 2.1788], [2.4215, 1.1527, 0.7263], [0.0, 4.3891, 2.1788], [3.8011, 2.1945, 0.7263], [2.3935, 0.2036, 2.1788], [1.4075, 6.38, 0.7263], [-2.428, 4.6126, 0.7263], [6.229, 1.9711, 2.1788], [2.7806, 4.409, 2.1788], [1.0204, 2.1746, 0.7263]]}, "struck_atom_of_the_primitive_cell": 6, "supercell_in_primitive_vectors": [[2, 1, 0], [1, -1, 1], [1, 0, -4]], "struck_atom_of_the_supercell": {"number": 6, "starts_at": [0.0, 4.389, 2.179]}, "supercell_after_the_kick_of_46.9_eV": {"symbols": ["Si", "Si", "Si", "Si", "Si", "Si", "N", "N", "N", "N", "N", "N", "N", "N", "Si", "Si", "Si", "Si", "Si", "Si", "N", "N", "N", "N", "N", "N", "N", "N", "Si", "Si", "Si", "Si", "Si", "Si", "N", "N", "N", "N", "N", "N", "N", "N", "Si", "Si", "Si", "Si", "Si", "Si", "N", "N", "N", "N", "N", "N", "N", "N", "Si", "Si", "Si", "Si", "Si", "Si", "N", "N", "N", "N", "N", "N", "N", "N", "Si", "Si", "Si", "Si", "Si", "Si", "N", "N", "N", "N", "N", "N", "N", "N", "Si", "Si", "Si", "Si", "Si", "Si", "N", "N", "N", "N", "N", "N", "N", "N", "Si", "Si", "Si", "Si", "Si", "Si", "N", "N", "N", "N", "N", "N", "N", "N", "Si", "Si", "Si", "Si", "Si", "Si", "N", "N", "N", "N", "N", "N", "N", "N", "Si", "Si", "Si", "Si", "Si", "Si", "N", "N", "N", "N", "N", "N", "N", "N", "Si", "Si", "Si", "Si", "Si", "Si", "N", "N", "N", "N", "N", "N", "N", "N", "Si", "Si", "Si", "Si", "Si", "Si", "N", "N", "N", "N", "N", "N", "N", "N", "Si", "Si", "Si", "Si", "Si", "Si", "N", "N", "N", "N", "N", "N", "N", "N"], "cell": [[11.4032, 6.5836, 0.0], [11.4032, -6.5836, 2.9051], [7.6021, 0.0, -11.6204]], "positions": [[-1.37, 4.36, 2.18], [5.37, 1.53, 0.73], [3.52, 3.92, 0.73], [0.12, 2.56, 2.18], [1.38, 5.7, 2.17], [2.41, 1.14, 0.73], [-0.39, 5.69, 2.18], [3.77, 2.21, 0.74], [2.4, 0.2, 2.18], [1.6, 6.49, 0.66], [-2.38, 4.45, 0.74], [6.21, 1.97, 2.18], [2.62, 4.43, 2.17], [0.99, 2.14, 0.74], [6.03, 5.05, -6.6], [12.97, 1.54, -7.99], [11.12, 3.92, -8.0], [7.8, 2.67, -6.55], [9.01, 5.46, -6.54], [10.01, 1.15, -8.0], [7.63, 4.4, -6.62], [11.37, 2.21, -8.01], [10.0, 0.22, -6.54], [9.2, 6.49, -7.93], [5.22, 4.45, -8.01], [13.82, 1.98, -6.54], [10.37, 4.4, -6.52], [8.59, 2.14, -8.0], [6.01, 5.06, -3.65], [12.99, 1.52, -5.09], [11.19, 3.9, -5.08], [7.81, 2.67, -3.63], [8.98, 5.43, -3.64], [10.02, 1.16, -5.08], [7.6, 4.39, -3.66], [11.4, 2.19, -5.08], [9.99, 0.22, -3.63], [9.02, 6.39, -5.08], [5.2, 4.61, -5.12], [13.83, 1.97, -3.64], [10.38, 4.4, -3.63], [8.61, 2.18, -5.09], [5.98, 5.05, -0.73], [13.0, 1.53, -2.19], [11.19, 3.91, -2.18], [7.8, 2.65, -0.72], [8.95, 5.39, -0.74], [10.02, 1.16, -2.17], [7.57, 4.36, -0.74], [11.41, 2.2, -2.18], [10.0, 0.21, -0.72], [8.99, 6.36, -2.18], [5.17, 4.6, -2.2], [13.84, 1.98, -0.74], [10.37, 4.4, -0.73], [8.61, 2.17, -2.18], [5.97, 5.04, 2.18], [13.0, 1.54, 0.71], [11.18, 3.92, 0.73], [7.8, 2.65, 2.18], [8.94, 5.41, 2.18], [10.02, 1.15, 0.73], [7.57, 4.36, 2.18], [11.4, 2.2, 0.72], [10.01, 0.2, 2.19], [8.94, 6.32, 0.7], [5.12, 4.61, 0.73], [13.84, 2.06, 2.13], [10.37, 4.43, 2.18], [8.61, 2.16, 0.73], [13.58, 5.05, -6.54], [20.63, 1.62, -8.02], [18.8, 3.96, -7.99], [15.41, 2.66, -6.54], [16.55, 5.4, -6.52], [17.67, 1.2, -8.01], [15.17, 4.36, -6.53], [19.03, 2.26, -8.04], [17.8, 0.32, -6.54], [16.54, 6.32, -7.97], [12.72, 4.61, -8.0], [21.42, 2.06, -6.54], [17.99, 4.42, -6.53], [16.23, 2.16, -7.98], [13.61, 5.06, -3.63], [20.64, 1.62, -5.05], [18.81, 3.96, -5.07], [15.42, 2.67, -3.64], [16.58, 5.43, -3.62], [17.68, 1.2, -5.06], [15.2, 4.38, -3.63], [19.04, 2.26, -5.02], [17.62, 0.2, -3.65], [16.59, 6.37, -5.08], [12.77, 4.61, -5.08], [21.44, 2.06, -3.59], [17.99, 4.43, -3.62], [16.24, 2.16, -5.1], [13.61, 5.06, -0.73], [20.6, 1.54, -2.16], [18.8, 3.92, -2.17], [15.42, 2.68, -0.74], [16.59, 5.43, -0.71], [17.63, 1.15, -2.18], [15.21, 4.39, -0.73], [19.01, 2.2, -2.16], [17.59, 0.2, -0.73], [16.61, 6.38, -2.17], [12.77, 4.61, -2.18], [21.44, 1.97, -0.71], [18.0, 4.42, -0.71], [16.23, 2.17, -2.19], [13.62, 5.07, 2.18], [20.6, 1.51, 0.73], [18.82, 3.91, 0.74], [15.43, 2.7, 2.16], [16.6, 5.45, 2.19], [17.63, 1.15, 0.72], [15.22, 4.41, 2.18], [19.01, 2.19, 0.74], [17.56, 0.19, 2.17], [16.62, 6.39, 0.73], [12.77, 4.62, 0.73], [21.43, 1.94, 2.19], [18.01, 4.42, 2.19], [16.24, 2.19, 0.71], [21.23, 5.08, -6.53], [28.15, 1.44, -8.01], [26.4, 3.87, -7.99], [23.03, 2.71, -6.54], [24.21, 5.44, -6.54], [25.19, 1.13, -7.99], [22.82, 4.42, -6.53], [26.57, 2.15, -7.99], [25.15, 0.18, -6.54], [24.23, 6.39, -7.98], [20.39, 4.65, -7.98], [28.98, 1.74, -6.53], [25.59, 4.39, -6.54], [23.81, 2.18, -7.99], [21.23, 5.08, -3.62], [28.15, 1.44, -5.06], [26.4, 3.87, -5.09], [23.04, 2.71, -3.61], [24.21, 5.44, -3.64], [25.19, 1.13, -5.08], [22.83, 4.42, -3.62], [26.57, 2.15, -5.08], [25.16, 0.19, -3.63], [24.24, 6.39, -5.09], [20.39, 4.65, -5.08], [29.03, 1.93, -3.64], [25.61, 4.41, -3.65], [23.81, 2.18, -5.08], [21.22, 5.07, -0.71], [28.2, 1.51, -2.18], [26.42, 3.91, -2.19], [23.02, 2.68, -0.71], [24.2, 5.44, -0.73], [25.22, 1.15, -2.18], [22.82, 4.4, -0.7], [26.61, 2.19, -2.19], [25.19, 0.2, -0.72], [24.24, 6.39, -2.18], [20.39, 4.62, -2.16], [29.03, 1.96, -0.73], [25.6, 4.41, -0.74], [23.84, 2.19, -2.16], [21.23, 5.05, 2.24], [28.19, 1.52, 0.73], [26.39, 3.9, 0.71], [23.01, 2.67, 2.2], [24.22, 5.46, 2.17], [25.22, 1.15, 0.73], [22.84, 4.4, 2.26], [26.6, 2.19, 0.72], [25.2, 0.2, 2.18], [24.23, 6.4, 0.71], [20.41, 4.61, 0.76], [29.01, 1.97, 2.18], [25.58, 4.4, 2.16], [23.82, 2.18, 0.74]]}}, "notes_on_the_results": {"doubts": ["At 46.9 eV a site would count as empty if an atom could fill one only from 0.05 bonds nearer, so the threshold for a vacancy may rest on our rule for an empty site."]}, "run_times": ["r²SCAN relaxation of the crystal's own cell in VASP (14 atoms): 129 s on 16 vCPUs (Intel Xeon).", "r²SCAN relaxation in VASP (182 atoms): 429 s on 32 vCPUs (AMD EPYC).", "a leg of a r²SCAN trajectory in VASP, 42 runs (182 atoms): 207 to 3,836 s each on 32 vCPUs (AMD EPYC, Intel Xeon).", "r²SCAN relaxation after a trajectory, in VASP, 2 runs (182 atoms): 331 to 760 s each on 32 vCPUs (AMD EPYC).", "single points in VASP (r²SCAN, PBEsol, RPBE), 3 runs (182 atoms): 108 to 2,126 s each on 32 vCPUs (AMD EPYC).", "single point in VASP (r²SCAN), 7 runs (182 atoms): 189 to 1,230 s each on 32 vCPUs (AMD EPYC, Intel Xeon).", "single points in VASP (r²SCAN, HSE06), 3 runs (182 atoms): 620 to 1,336 s each on 32 vCPUs (AMD EPYC).", "r²SCAN single point in VASP, with Bader's charges by critic2 (182 atoms): 214 s on 32 vCPUs (AMD EPYC)."]}